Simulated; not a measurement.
{"material": "amorphous SiO₂/largely crystalline HfO₂ with an oxide layer of 75% Tc and 25% Te", "family": "dipole layers between amorphous silica and largely crystalline hafnia", "design": {"dopant": "Te", "codopant": "Tc", "share": 75}, "added_cations_1e14_per_cm2": {"Tc": 5.44, "Te": 1.81}, "method": "Learned potentials made this structure. NEP89 quenched the two films, and PET-MAD relaxed them, and then, with every mass set to 25 u, melted the middle of the stack at 5000 K, held it at 3200 K for 4.5 ps, cooled it to 1400 K in 9 ps and then to 100 K, and relaxed it. r²SCAN at 500 eV (PAW, Γ point, dipole correction) then relaxed it for up to 12 steps, towards 0.12 eV/Å. Atoms tagged 0 stayed where the potentials put them, and those tagged 2 moved as one body. The undoped stacks' and crystalline oxides' values were calculated beforehand in the DFT code, with the same PAW files. A threshold shift is the vacuum step of a blank, which is the same stack with a layer of HfO₂, less this stack's. In trials with Tc alone, no chain of bonds joined the silica to the hafnia in 8 of 11 cells. The shift of such a cell is that of two separate faces with the oxide between them, and not of a bonded gate stack.", "check_against_measurements": "This method missed its check: for six elements, differences between mean shifts were 0.32 V off, where 0.25 was allowed and predicting no change gives 0.44. That supports a large change's direction, and not its size. The other quantities are unchecked. No measured shift was compared for Tc. No measured shift was compared for Te.", "limits": "There is no silicon channel, gate metal or fixed charge, and the layer was put at the interface by hand. The potentials have no explicit long-range electrostatics. PET-MAD's energies favour large dipoles more than r²SCAN's do, so it probably exaggerates differences between layers. The slab's free faces can set its gap. The melt's height is fixed by an assumed volume for each oxide, which the added thickness mostly repeats.", "note": "This is one small glass. Its step scatters from glass to glass by 0.6 to 1.2 V, depending on the layer, so only the mean of many is a prediction. A state's shares are as the DFT code divides it among the atoms, and another division would give other shares.", "zero_of_the_shifts": "The blank only adds HfO₂ to HfO₂, which should shift nothing, yet its vacuum step lies 0.26 ± 0.05 V from that of the stack with no layer, for an unknown cause. So the zero of these shifts is unsure by about that much, and those from the blank were mostly more negative than the measured ones.", "r2SCAN": {"vacuum_step_hafnia_less_silica_eV": -0.846, "slab_gap_eV": 0.995, "highest_filled_state_shares": {"Si": 0.0, "O": 0.79, "Hf": 0.05, "Tc": 0.0, "Te": 0.16}, "lowest_empty_state_shares": {"Si": 0.0, "O": 0.46, "Hf": 0.02, "Tc": 0.51, "Te": 0.01}, "threshold_shift_V": -1.066, "largest_force_left_eV_per_angstrom": 0.102, "dopants": {"Tc": {"effective_coordination_number": 3.81, "oxygen_bond_angstrom": 1.718, "share_of_its_oxygens_on_Si": 0.04, "share_of_its_oxygens_on_Hf": 0.36}, "Te": {"effective_coordination_number": 3.86, "oxygen_bond_angstrom": 1.982, "share_of_its_oxygens_on_Si": 0.12, "share_of_its_oxygens_on_Hf": 0.88}}, "Si_O_Si_bridges": 47, "oxygens_on_one_Si": 2, "O_O_bonds": 0}, "structure_from_the_learned_potentials": {"cell_angstrom": [10.5, 10.5, 32.0], "elements": "Si Si O O O O Si Si O Si Si Si O O Si O O O O O Si Si Si O Si Si O O Si Si O Si O O O O O Si Si O O O O O O O O O O O Si O Si O O O Si O O O Si O O O O O O O O Si Si O O O O O O O O Hf Hf O Hf Hf O O Hf O O Hf Hf O O O Hf O O O O O O O Hf O O Hf Hf Hf Hf O O Hf Hf O O O Hf Hf O O O O O O Hf O O Hf Hf O O O O Hf O O Hf O O O Hf O Hf O O O O O O Tc O O O O Tc O Tc Tc Te O Tc O O O Tc O O O O Te O O O O O O O", "tags": "010100010111011111010101011000001110111100011011101101011010000110011010122222112222222112211212121211111112222112212221112122121212211111221111111111111111111111111111111111111", "positions_angstrom": [[0.085, 1.847, 6.395], [1.028, 8.079, 9.369], [5.733, 1.923, 9.057], [9.573, 3.736, 10.155], [9.48, 2.924, 5.763], [9.494, 8.159, 6.334], [8.336, 3.964, 6.39], [8.682, 8.499, 13.704], [6.788, 7.422, 6.105], [0.194, 1.868, 12.303], [6.985, 1.823, 10.066], [3.886, 10.3, 12.666], [6.843, 3.628, 5.816], [2.794, 2.551, 15.523], [5.076, 7.94, 11.388], [3.51, 0.701, 11.334], [5.74, 4.414, 20.966], [7.835, 5.865, 19.433], [8.656, 5.58, 6.286], [3.244, 2.763, 12.855], [0.212, 9.227, 6.686], [7.265, 6.314, 12.168], [4.4, 2.756, 8.662], [7.961, 4.879, 12.448], [8.275, 7.118, 6.766], [8.869, 7.494, 9.771], [1.174, 8.892, 10.771], [4.267, 8.167, 5.323], [3.259, 9.254, 6.073], [3.869, 7.798, 8.442], [1.657, 8.867, 5.962], [5.261, 3.991, 6.077], [6.948, 0.812, 11.294], [1.082, 1.518, 18.526], [10.266, 0.383, 11.862], [4.216, 2.88, 5.452], [0.38, 5.714, 19.375], [6.696, 10.196, 12.389], [2.951, 2.247, 11.308], [3.62, 3.075, 10.072], [1.594, 2.156, 5.846], [10.28, 0.24, 6.199], [2.362, 7.375, 8.87], [4.695, 7.864, 9.823], [2.673, 3.737, 18.214], [8.092, 7.309, 8.387], [8.386, 1.482, 9.317], [0.895, 1.947, 13.767], [7.12, 3.263, 10.786], [3.715, 9.208, 7.644], [8.524, 3.724, 11.453], [9.07, 9.003, 10.38], [5.203, 6.975, 6.002], [5.638, 6.496, 11.95], [8.313, 3.641, 7.971], [9.341, 2.728, 12.433], [2.491, 1.902, 14.054], [0.012, 2.103, 7.996], [10.387, 6.935, 9.557], [4.516, 6.73, 7.442], [3.172, 1.799, 6.122], [5.078, 5.465, 5.377], [3.427, 1.845, 7.733], [10.005, 8.449, 12.768], [7.985, 6.654, 10.776], [3.462, 0.288, 5.566], [4.916, 3.97, 7.689], [3.893, 8.709, 12.24], [6.384, 8.88, 11.507], [9.313, 2.744, 8.864], [10.268, 9.351, 11.447], [0.502, 9.185, 8.304], [2.298, 9.367, 19.472], [4.356, 4.254, 24.864], [1.88, 2.499, 26.622], [4.689, 6.004, 26.676], [9.939, 2.497, 26.676], [1.88, 6.002, 26.622], [8.587, 4.228, 21.257], [4.352, 5.894, 21.327], [3.246, 9.501, 25.149], [7.129, 9.503, 26.62], [5.834, 7.75, 26.25], [0.582, 4.246, 26.251], [4.356, 0.752, 24.865], [1.828, 7.752, 24.663], [0.581, 7.748, 26.25], [2.561, 7.219, 20.738], [8.189, 0.805, 21.087], [0.585, 0.747, 26.252], [8.497, 9.5, 25.149], [6.345, 3.588, 18.482], [8.09, 7.909, 21.098], [9.609, 0.748, 24.864], [0.665, 3.555, 18.763], [7.079, 7.748, 24.663], [3.033, 2.46, 22.93], [1.88, 9.499, 26.622], [0.454, 2.473, 22.939], [7.13, 6.003, 26.623], [7.106, 8.563, 17.363], [2.936, 9.35, 22.748], [6.959, 4.307, 22.55], [5.379, 0.118, 13.211], [0.646, 3.538, 20.717], [1.529, 7.667, 22.518], [9.226, 6.194, 21.08], [3.245, 6.003, 25.149], [5.831, 0.75, 26.251], [4.688, 9.5, 26.676], [7.126, 2.499, 26.621], [4.314, 9.588, 21.09], [9.435, 9.556, 21.365], [9.939, 5.998, 26.674], [1.829, 4.25, 24.666], [3.042, 4.339, 21.127], [8.496, 2.497, 25.15], [8.496, 5.998, 25.148], [4.686, 2.504, 26.677], [5.653, 9.578, 22.746], [0.401, 9.404, 22.824], [7.014, 0.862, 18.434], [9.606, 4.246, 24.865], [5.671, 2.554, 22.717], [3.246, 2.503, 25.149], [7.078, 0.75, 24.664], [9.291, 9.949, 19.141], [5.831, 4.252, 26.252], [9.525, 2.402, 21.466], [7.076, 4.252, 24.666], [8.214, 6.1, 22.927], [1.829, 0.753, 24.664], [9.607, 7.749, 24.862], [6.702, 7.792, 22.595], [8.176, 2.474, 23.054], [2.931, 6.065, 23.02], [6.819, 0.762, 22.569], [2.541, 6.605, 18.124], [4.357, 7.752, 24.862], [9.939, 9.498, 26.675], [1.575, 0.674, 22.544], [0.386, 5.869, 22.375], [1.608, 4.214, 22.512], [4.543, 7.782, 16.678], [0.188, 0.699, 21.089], [9.671, 5.542, 14.51], [9.237, 8.283, 15.226], [0.12, 7.872, 20.82], [2.949, 0.83, 21.029], [5.47, 9.009, 17.376], [2.92, 0.33, 13.868], [4.889, 5.988, 19.172], [5.46, 0.765, 20.976], [7.911, 9.9, 13.422], [8.679, 0.899, 18.408], [9.308, 2.499, 19.1], [2.343, 0.28, 18.367], [10.022, 6.664, 15.698], [2.512, 4.272, 16.417], [6.52, 5.767, 16.999], [6.39, 5.27, 18.596], [5.697, 5.982, 22.898], [5.27, 10.377, 16.411], [5.18, 7.752, 21.187], [1.397, 7.237, 19.179], [9.358, 6.151, 17.152], [1.215, 6.799, 15.781], [1.325, 2.316, 11.195], [4.908, 9.297, 19.061], [4.282, 2.445, 21.259], [0.445, 8.176, 18.17], [9.14, 0.873, 16.803], [8.2, 9.566, 23.03], [3.782, 1.132, 18.397], [0.659, 4.126, 16.688], [2.2, 10.156, 16.826], [7.68, 7.277, 13.394]]}, "structure_after_r2SCAN": {"cell_angstrom": [10.5, 10.5, 32.0], "elements": "Si Si O O O O Si Si O Si Si Si O O Si O O O O O Si Si Si O Si Si O O Si Si O Si O O O O O Si Si O O O O O O O O O O O Si O Si O O O Si O O O Si O O O O O O O O Si Si O O O O O O O O Hf Hf O Hf Hf O O Hf O O Hf Hf O O O Hf O O O O O O O Hf O O Hf Hf Hf Hf O O Hf Hf O O O Hf Hf O O O O O O Hf O O Hf Hf O O O O Hf O O Hf O O O Hf O Hf O O O O O O Tc O O O O Tc O Tc Tc Te O Tc O O O Tc O O O O Te O O O O O O O", "tags": "010100010111011111010101011000001110111100011011101101011010000110011010122222112222222112211212121211111112222112212221112122121212211111221111111111111111111111111111111111111", "positions_angstrom": [[0.085, 1.847, 6.395], [1.02, 8.067, 9.362], [5.733, 1.923, 9.057], [9.567, 3.706, 10.173], [9.48, 2.924, 5.763], [9.494, 8.159, 6.334], [8.336, 3.964, 6.39], [8.666, 8.382, 13.728], [6.788, 7.422, 6.105], [0.214, 1.77, 12.325], [6.984, 1.757, 10.064], [3.88, 10.166, 12.57], [6.843, 3.628, 5.816], [2.959, 2.254, 15.474], [5.101, 7.824, 11.358], [3.528, 0.582, 11.238], [6.429, 3.856, 21.012], [8.512, 5.192, 19.464], [8.656, 5.58, 6.286], [3.284, 2.601, 12.815], [0.212, 9.227, 6.686], [7.278, 6.22, 12.164], [4.4, 2.756, 8.662], [7.98, 4.798, 12.464], [8.275, 7.118, 6.766], [8.87, 7.446, 9.774], [1.159, 8.838, 10.788], [4.267, 8.167, 5.323], [3.259, 9.254, 6.073], [3.869, 7.798, 8.442], [1.657, 8.867, 5.962], [5.261, 3.991, 6.077], [6.958, 0.678, 11.237], [1.58, 0.982, 18.355], [10.257, 0.282, 11.945], [4.216, 2.88, 5.452], [0.994, 5.153, 19.471], [6.702, 10.093, 12.369], [2.958, 2.128, 11.267], [3.606, 3.027, 10.071], [1.594, 2.156, 5.846], [10.28, 0.24, 6.199], [2.362, 7.375, 8.87], [4.737, 7.812, 9.791], [3.152, 3.219, 18.164], [8.092, 7.309, 8.387], [8.387, 1.471, 9.296], [0.936, 1.876, 13.777], [7.127, 3.16, 10.847], [3.715, 9.208, 7.644], [8.538, 3.641, 11.482], [9.063, 8.946, 10.405], [5.203, 6.975, 6.002], [5.653, 6.375, 11.903], [8.313, 3.641, 7.971], [9.371, 2.643, 12.438], [2.533, 1.726, 13.999], [0.012, 2.103, 7.996], [10.389, 6.908, 9.526], [4.516, 6.73, 7.442], [3.172, 1.799, 6.122], [5.078, 5.465, 5.377], [3.427, 1.845, 7.733], [9.983, 8.325, 12.777], [8.025, 6.572, 10.785], [3.462, 0.288, 5.566], [4.916, 3.97, 7.689], [3.897, 8.574, 12.183], [6.405, 8.757, 11.513], [9.313, 2.744, 8.864], [10.256, 9.264, 11.485], [0.502, 9.185, 8.304], [2.624, 8.916, 19.386], [4.997, 3.65, 24.926], [2.521, 1.895, 26.684], [5.33, 5.4, 26.738], [10.58, 1.893, 26.739], [2.521, 5.398, 26.685], [9.245, 3.629, 21.35], [5.024, 5.297, 21.363], [3.887, 8.897, 25.211], [7.77, 8.899, 26.683], [6.475, 7.146, 26.313], [1.223, 3.642, 26.314], [4.997, 0.148, 24.927], [2.47, 7.148, 24.725], [1.222, 7.144, 26.312], [3.249, 6.802, 20.773], [8.829, 0.203, 21.142], [1.226, 0.143, 26.314], [9.138, 8.896, 25.211], [6.967, 2.919, 18.606], [8.767, 7.292, 21.161], [10.25, 0.144, 24.926], [1.18, 2.997, 18.799], [7.72, 7.144, 24.726], [3.677, 1.863, 22.969], [2.521, 8.895, 26.684], [1.103, 1.888, 22.991], [7.771, 5.399, 26.685], [7.62, 7.751, 17.933], [3.59, 8.745, 22.883], [7.596, 3.702, 22.611], [5.356, 0.019, 13.146], [1.295, 2.941, 20.743], [2.186, 7.066, 22.577], [9.875, 5.577, 21.128], [3.886, 5.399, 25.211], [6.472, 0.146, 26.313], [5.329, 8.896, 26.738], [7.768, 1.895, 26.683], [4.948, 8.927, 21.256], [10.077, 8.963, 21.417], [10.58, 5.394, 26.736], [2.47, 3.646, 24.728], [3.702, 3.759, 21.179], [9.136, 1.893, 25.212], [9.137, 5.394, 25.211], [5.327, 1.9, 26.739], [6.308, 8.948, 22.857], [1.05, 8.802, 22.866], [7.546, 0.228, 18.648], [10.247, 3.642, 24.927], [6.29, 1.945, 22.748], [3.887, 1.899, 25.211], [7.72, 0.146, 24.727], [9.903, 9.365, 19.198], [6.472, 3.648, 26.314], [10.169, 1.804, 21.531], [7.717, 3.648, 24.728], [8.858, 5.495, 22.989], [2.47, 0.149, 24.726], [10.248, 7.145, 24.924], [7.373, 7.165, 22.664], [8.808, 1.854, 23.112], [3.577, 5.482, 23.064], [7.462, 0.15, 22.637], [3.107, 6.084, 18.203], [4.998, 7.148, 24.924], [10.58, 8.894, 26.738], [2.203, 0.082, 22.617], [1.046, 5.278, 22.408], [2.272, 3.626, 22.551], [5.18, 7.053, 16.812], [0.834, 0.111, 21.146], [9.864, 5.409, 14.451], [9.249, 8.121, 15.235], [0.783, 7.289, 20.862], [3.609, 0.178, 21.144], [6.04, 8.27, 17.615], [2.872, 0.147, 13.748], [5.548, 5.371, 19.211], [6.085, 0.118, 21.07], [7.894, 9.785, 13.431], [9.203, 0.309, 18.536], [9.864, 1.91, 19.216], [2.837, -0.27, 18.228], [10.21, 6.554, 15.624], [2.864, 3.922, 16.454], [7.172, 5.032, 17.048], [7.042, 4.601, 18.661], [6.332, 5.372, 22.975], [6.08, 9.604, 16.582], [5.901, 7.144, 21.231], [1.944, 6.718, 19.24], [9.72, 5.97, 17.108], [1.385, 6.784, 15.629], [1.328, 2.184, 11.189], [5.228, 8.672, 19.163], [4.912, 1.779, 21.304], [0.951, 7.558, 18.192], [9.561, 0.338, 16.905], [8.849, 8.969, 23.081], [4.282, 0.554, 18.409], [1.039, 3.85, 16.842], [2.779, 9.575, 16.693], [7.656, 7.168, 13.413]]}, "run_times": ["melt and quench of 2 cells with the learned potential PET-MAD, 64 runs (177 atoms): 2,347 to 5,969 s each on 4 vCPUs (AMD EPYC, Intel Xeon).", "r²SCAN relaxation, 125 runs (177 atoms): 145 to 1,381 s each on 16 vCPUs (AMD EPYC, Intel Xeon).", "HSE06 single point, 3 runs (177 atoms): 746 to 1,164 s each on 16 vCPUs (AMD EPYC)."]}